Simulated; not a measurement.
{"step": "Rh(CH2CHCH2)2(CH2CHCH)* → Rh(CH2CHCH2)2* + CH2CHCH*", "face": "Rh(111)", "about": "Part of a network of reactions for the thermal atomic layer deposition of Rh on itself. The slab was cut from the crystal at rev-vdW-DF2's lattice (a = 3.811 Å), and is 6.6 Å thick, with its lowest 50% of atoms held. In rev-vdW-DF2's tests of this slab with Cl, CO and an adatom, a finer k-mesh than the energies' moved an energy of adsorption by up to 0.01 eV (0.6%), a wider cell (where the site was the same) by 0.04 eV (2.1%), and more held layers by 0.06 eV (3.0%), where the percentages are of those energies' mean size. The clean slab has no moment in rev-vdW-DF2, but r²SCAN+rVV10 has a magnetic state that is 3 meV an atom lower, which isn't used.", "method": "Plane-wave PAW DFT in our DFT code. rev-vdW-DF2 made the structures and vibrations, from starts that learned potentials proposed, and r²SCAN+rVV10, optB88-vdW and RPBE are single points on those structures. optB88-vdW is close kin to rev-vdW-DF2, so their agreement shows little, and RPBE has no dispersion, so it binds large fragments too weakly. A star marks what is adsorbed. Each fragment is alone in its cell on a clean face, where a film that grows is crowded and rough. Energies are electronic, with no zero-point energy unless they say so. The slab is Rh100, with its lowest 50 atoms held, in a cell of 1.57 nm² by 25 Å, with a dipole correction. Its k-mesh is 2×2 shifted for structures and 3×3 for energies, which are extrapolated from a Gaussian smearing of 0.2 eV. Each energy had a search for lower electronic states. rev-vdW-DF2's also tested for a magnet, and the other methods have spin only where it found one. Wavenumbers are with the slab held still, so by the reduced mass the stretch of a bond to one of its atoms is too low, by up to about half where that atom is much the lighter. Reactants and products are each at their lowest found, and apart, from runs that aren't among those timed here. Atoms count as bonded within 1.22 times the sum of their covalent radii plus 0.1 Å, and hollows of different stacking aren't told apart.", "search": "The learned potential PET-MAD began 32 scans, and refined the lowest, which it also tried at 24 other places. Another learned potential climbed from 32 copies of the lowest tops. DFT tried 2 of the lowest paths, and a lower one may exist. Moves between sites and conformers are taken to be faster than the step. One calculator jumped between all these structures, which is the likely cause of any warning on its trajectory's energy.", "known_errors": ["Against 15 barriers of small molecules on Ru, Rh, Ir and NiAl, derived from measurements (three are those of functionals that match molecular beams, one of them RPBE), the mean absolute error was 0.41 eV (46% of the mean size) in rev-vdW-DF2, 0.50 (55%) in r²SCAN+rVV10, 0.35 (39%) in optB88-vdW and 0.16 (18%) in RPBE. On average rev-vdW-DF2 put the 7 from the gas 0.56 eV (77%) too low, the 5 splittings on the surface 0.29 eV (31%) too low and the 3 recombinations 0.28 eV (22%) too high. In rev-vdW-DF2, 29 differences between them of over 0.2 eV (0.87 on average) were 58% off, and 86% had the right sign. So rev-vdW-DF2 missed our pass mark (0.2 eV and 25%, with differences under 50% off and 85% right in sign). RPBE met it. Trends between faces are barely tested. No measured case had a halogen, a precursor or a large ligand, or was on Mo or a silicide.", "In all 26 whole reactions that were checked against tabulated enthalpies (of metal halides, carbonyls and RuO₄), all four methods put the way from the gaseous precursor to the film too far uphill, by a mean 1.6 to 1.9 eV a molecule (47% to 57% of the mean size). Their spread doesn't show this error, and how it's shared among the steps is unknown.", "A random 162 steps were searched again on PET-MAD alone, about three times as hard and from another seed. In rev-vdW-DF2 its top was over 0.1 eV lower (about 14% of a typical barrier) in 24, and that much higher in 11. Only 10 of the lower ones were converged saddles that lead to the products, and those were at most 0.5 eV lower.", "As a test of the program alone, VASP made r²SCAN+rVV10 single points on the same structures for 1099 steps of smaller fragments without spin. Its barriers differed from our DFT code's by a mean 0.004 eV (0.6% of their mean size), and by at most 0.03."], "outcome": "The top is a saddle that was converged on DFT's forces, with a negative curvature along its mode. DFT relaxations from its two sides gave the structures before and after it. Those could stop at 0.05 eV/Å, so either may be a shelf and no true minimum.", "top_above_the_reactants_eV": {"rev-vdW-DF2": 0.16, "r²SCAN+rVV10": 0.15, "optB88-vdW": 0.17, "RPBE": 0.14, "range": "0.03 eV, 19% of their mean size (0.02 eV without RPBE)"}, "reaction_energy_eV": {"rev-vdW-DF2": -0.1, "r²SCAN+rVV10": -0.18, "optB88-vdW": -0.08, "RPBE": -0.31, "range": "0.23 eV, 137% of their mean size (0.10 eV without RPBE)", "signs": "agree"}, "rates": {"about": "By transition-state theory, at kT/h over the highest in free energy of the top and the two sides, with no tunnelling, diffusion or count of equivalent paths. Where two fragments meet, a constant is per site, and is to be multiplied by both coverages. The adsorbate's atoms vibrate harmonically on a rigid slab, with imaginary modes and those under 50 cm⁻¹ raised to that, which understates the entropy of what is loosely bound.", "°C": [200, 300, 400], "forward": {"rev-vdW-DF2_zero_point_change_to_the_top_eV": -0.03, "rev-vdW-DF2_prefactor_over_the_top_at_300_°C_per_s": "8.6e+12", "log10_rate_constant_per_s": {"rev-vdW-DF2": [11.5, 11.8, 12.0], "r²SCAN+rVV10": [11.6, 11.9, 12.1], "optB88-vdW": [11.4, 11.7, 11.9], "RPBE": [11.8, 12.0, 12.2], "range": [0.4, 0.3, 0.3], "range_without_RPBE": [0.2, 0.2, 0.2]}}, "backward": {"rev-vdW-DF2_zero_point_change_to_the_top_eV": -0.01, "rev-vdW-DF2_prefactor_over_the_top_at_300_°C_per_s": "1.6e+12", "log10_rate_constant_per_s": {"rev-vdW-DF2": [9.6, 10.1, 10.4], "r²SCAN+rVV10": [8.8, 9.4, 9.9], "optB88-vdW": [9.6, 10.1, 10.4], "RPBE": [7.6, 8.4, 9.0], "range": [2.0, 1.7, 1.4], "range_without_RPBE": [0.8, 0.7, 0.5]}}}, "in_rev-vdW-DF2": {"apart": {"Rh(CH2CHCH2)2(CH2CHCH)*": "Rh to 3 Rh; C to 1 Rh (×6)", "Rh(CH2CHCH2)2*": "Rh to 3 Rh; C to 1 Rh (×3)", "CH2CHCH*": "C to 2 Rh; C to 1 Rh (×2)"}, "along_the_path": {"before": {"eV_against_the_top_on_the_structures_mesh": -0.15, "parting_Rh1–C18_Å": 2.08, "bonded": "Rh to 3 Rh; C to 1 Rh (×6)"}, "top": {"eV_against_the_top_on_the_structures_mesh": 0.0, "parting_Rh1–C18_Å": 2.67, "bonded": "Rh to 3 Rh; C to 1 Rh (×5); C to 2 Rh"}, "after": {"eV_against_the_top_on_the_structures_mesh": 0.0, "parting_Rh1–C18_Å": 2.89, "bonded": "Rh to 3 Rh; C to 1 Rh (×5); C to 3 Rh"}}, "at_the_top": {"bonds_to_the_slab_Å": {"Rh1–Rh(s)": [2.5, 2.56, 2.81], "C5–Rh(s)": [2.23], "C7–Rh(s)": [2.1], "C15–Rh(s)": [2.14], "C18–Rh(s)": [2.02, 2.24], "C20–Rh(s)": [2.18], "C22–Rh(s)": [2.11]}, "own_bonds_Å": {"Rh1–C2": 2.06, "C2–C5": 1.47, "C5–C7": 1.47, "Rh1–C10": 2.15, "Rh1–C13": 2.21, "C10–C13": 1.41, "C13–C15": 1.47, "C18–C20": 1.43, "C20–C22": 1.47}, "bader_charge_e": -0.34, "bader_charges_e": {"Rh1": 0.3, "C2": -0.1, "C5": -0.08, "C7": -0.11, "C10": -0.11, "C13": -0.06, "C15": -0.11, "C18": -0.26, "C20": -0.07, "C22": -0.1}, "work_function_eV": {"clean": 5.42, "with_it": 4.53}, "d_band_centre_of_the_bonded_atoms_when_clean_eV": -1.77, "largest_move_of_a_slab_atom_Å": 0.24, "wavenumbers_cm-1": "37 63 78 95 111 125 150 154 158 164 178 208 303 315 361 369 371 407 413 468 471 478 532 550 596 616 634 641 719 739 824 870 875 903 906 926 927 943 972 975 980 997 1001 1020 1122 1129 1161 1164 1177 1208 1312 1338 1351 1381 1382 1386 1398 1466 2874 2887 2912 2913 2952 2958 2973 2978 2984 2994 3005 3008 3025 3099", "structure_Å": "Rh1 0.00 0.00 2.12; C2 1.29 1.22 3.17; H3 0.69 2.08 3.49; H4 1.58 0.59 4.03; C5 2.42 1.58 2.30; H6 3.30 0.92 2.41; C7 2.79 2.99 2.12; H8 2.04 3.71 2.48; H9 3.80 3.24 2.50; C10 -1.03 -0.31 3.98; H11 -0.90 0.53 4.67; H12 -0.71 -1.29 4.36; C13 -2.02 -0.24 2.98; H14 -2.55 0.72 2.85; C15 -2.60 -1.39 2.29; H16 -2.23 -2.36 2.67; H17 -3.70 -1.37 2.32; C18 0.71 -2.53 1.67; H19 -0.16 -3.00 2.17; C20 2.01 -2.90 2.15; H21 2.08 -3.75 2.84; C22 3.13 -1.95 2.11; H23 2.91 -0.98 2.58; H24 4.07 -2.37 2.51; Rh(s) 0.52 -1.38 0.02; Rh(s) -0.88 1.02 0.01; Rh(s) 1.83 1.00 0.24; Rh(s) 3.17 3.31 0.08; Rh(s) -2.23 -1.34 0.19; Rh(s) 1.84 -3.72 0.14; Rh(s) 3.25 -1.38 0.09"}}, "notes": ["Whatever has over nine atoms other than H is in a wider cell than the rest. Each energy is taken against its own cell's clean slab."], "doubts": ["Some of these results are doubtful; see the notes after them."], "notes_on_the_results": {"doubts": ["On a rigid slab the saddle has no imaginary mode, so its lowest one is left out of the rates."]}, "run_times": ["a search for a fragment's poses with the learned potential PET-MAD (124 atoms): 846 s on 16 vCPUs (AMD EPYC).", "a search for a step's saddles with the learned potential PET-MAD (124 atoms): 1,616 s on 16 vCPUs (AMD EPYC).", "rev-vdW-DF2 search for a saddle and its ends in our DFT code, with the learned potential PET-MAD choosing the steps, 2 runs (124 atoms): 646 to 1,202 s each on 16 vCPUs (AMD EPYC).", "rev-vdW-DF2 relaxation of a slab in our DFT code (100 atoms): 59 s on 16 vCPUs (AMD EPYC).", "rev-vdW-DF2 single point on a slab in our DFT code, with a search for lower electronic states, 3 runs (100 to 124 atoms): 37 to 875 s each on 16 vCPUs (AMD EPYC).", "r²SCAN+rVV10 single point on a slab in our DFT code, with a search for lower electronic states, 2 runs (100 to 124 atoms): 338 to 352 s each on 16 vCPUs (AMD EPYC).", "optB88-vdW single point on a slab in our DFT code, with a search for lower electronic states, 2 runs (100 to 124 atoms): 75 to 136 s each on 16 vCPUs (AMD EPYC).", "RPBE single point on a slab in our DFT code, with a search for lower electronic states, 2 runs (100 to 124 atoms): 57 to 71 s each on 16 vCPUs (AMD EPYC).", "searches for saddles and their ends with a learned potential, and not DFT (124 atoms): 28 s on one shared H100.", "rev-vdW-DF2 force constants of an adsorbate by finite differences in our DFT code, 4 runs (124 atoms): 1,073 to 1,223 s each on 16 vCPUs (AMD EPYC)."]}